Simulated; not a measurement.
{"formula": "Cd2ZnS3", "space_group": "Imm2", "property": "large polarons", "method": {"name": "r²SCAN, by Fröhlich's model and Feynman's solution of it, from the band masses, the Born charges and the vibrations at Γ", "program": "dft", "known_error": "In our tests on six simple semiconductors and halides, the electrons' coupling lay within 20% of the value that follows from measurements in five (listed by Devreese, arXiv:cond-mat/0004497) and was half of it in CuCl (whose measured phonon we took from memory), and holes, edges of d or f bands and compounds of Pb, Bi or Po weren't tested."}, "notes": ["Masses are in electron masses, at the polar phonons' energy from each band edge, and α is the Fröhlich coupling. The model leaves out short-range forces, which can trap a carrier whatever its α.", "The remaining notes are on the crystal's structure and ground state.", "The gap in r²SCAN is typically 20 to 30% too narrow, by our tests."], "values": {"electron_frohlich_coupling": 0.554, "electron_polaron_binding_meV": 21, "electron_polaron_mass_m_e": 0.19, "hole_frohlich_coupling": 1.15, "hole_polaron_binding_meV": 44, "hole_polaron_mass_m_e": 0.9, "mean_longitudinal_polar_phonon_meV": 38}, "structure": {"cell": {"a": 4.013, "b": 12.119, "c": 5.743}, "sites": [["Cd", "4d", 0, 0.3368, 0], ["Zn", "2a", 0, 0, 0.0013], ["S", "2b", 0, 0.5, 0.7219], ["S", "4d", 0, 0.1578, 0.7689]], "relaxed_in": "r²SCAN", "starting_structure": "a calculated one from the Alexandria database"}, "ground_state": {"method": "r²SCAN", "program": "dft", "energy_above_hull_meV_per_atom": 12, "magnetic_order": "none"}, "notes_on_the_results": {"notes": ["ε∞ is 5.51 and ε₀ is 9.05, and 1/ε∞ − 1/ε₀, as a mean over directions, is 0.0711. The longitudinal polar modes that screen most lie at about 39 meV.", "Electrons, at Γ: the conductivity mass is 0.17, and α uses ⟨√m⟩² = 0.17. Summed over the polar modes, α is 0.55, and with a mean phonon of 38 meV the length √(ħ/2mω) is 24.5 Å. The polaron is bound by 21.0 meV, and its mass is 0.19.", "Holes, at Γ: the conductivity mass is 0.68, and α uses ⟨√m⟩² = 0.73. Summed over the polar modes, α is 1.15, and with a mean phonon of 38 meV the length √(ħ/2mω) is 11.7 Å. The polaron is bound by 44.2 meV, and its mass is 0.90. With the band's anisotropy, the coupling adds to the polaron's mass, to first order, as α = 1.52 would in a round band. By direction and band, the masses run from about 0.20 to 3.6 or more, so one mass stands for them only roughly.", "Each band within 0.12 eV of an edge is calculated out to 0.4 Å⁻¹ from it, and interpolated smoothly between the calculated directions. The conductivity mass is from the carriers' mean squared speed in those bands, by Boltzmann's weights. Their kT is set to two fifths of the phonons' energy, so that a parabolic band's current would be carried at that energy.", "For the coupling and the range of masses, a band is taken as a parabola in each direction, which understates α and the polaron's mass where it flattens further out. Where it doesn't reach the phonons' energy, the parabola is fitted where it comes nearest to that, and is rough. In the coupling, a split-off band counts by its Boltzmann factor at 300 K, or is left out if it's over 0.04 eV away and flat in some direction. A polaron's mass is the conductivity mass times the factor that Feynman's whole solution gives for the ellipsoid that best fits its band."]}, "run_times": {"this_property": ["r²SCAN DFPT Γ-point phonons, permittivity and Born charges with their ground state (6 atoms, 120 k-points, 540-point k-mesh for the density and further k-points of its own for the field's response): 2.2 min on 4 vCPUs (Intel Xeon 6975P-C).", "r²SCAN single point with band energies, 2 runs (6 atoms, 64 k-points): 12 s (bands at 56 k-points) and 38 s (bands at 169 k-points) on 4 vCPUs.", "Together these used 12 vCPU-minutes."]}}